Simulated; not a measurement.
{"step": "WOCl4* → WOCl3* + Cl*", "covered_by": "CH3*, 6 in the cell, or 4.8 a nm²", "face": "tetragonal WSi₂(112)", "about": "Part of a network of reactions for the thermal atomic layer deposition of WSi2 on itself. The slab was cut from the crystal at rev-vdW-DF2's lattice (a = 3.226, c = 7.858 Å), and is 8.4 Å thick, with its lowest 57% of atoms held and Si outermost. In rev-vdW-DF2 it had the lowest surface energy of 19 endings of 9 low-index faces that aren't polar, each in its smallest cell, at chemical potentials midway between those of the film's equilibria with its two neighbouring solids. In rev-vdW-DF2's tests of this slab with Cl, CO and an adatom, a finer k-mesh than the energies' moved an energy of adsorption by up to 0.005 eV (0.3%), a wider cell (where the site was the same) by 0.04 eV (2.4%), and more held layers by 0.09 eV (5.5%), where the percentages are of those energies' mean size. Its outer atoms shift off their symmetric places, in patterns that lie within 0.02 eV a cell of one another. The film is taken to be this form of the crystal, though it may grow in another, or be amorphous.", "method": "Plane-wave PAW DFT in our DFT code. rev-vdW-DF2 made the structures and vibrations, from starts that learned potentials proposed, and r²SCAN+rVV10, optB88-vdW and RPBE are single points on those structures. optB88-vdW is close kin to rev-vdW-DF2, so their agreement shows little. RPBE has no dispersion, so it binds large fragments too weakly, to the slab and to each other. A star marks what is adsorbed. Energies are electronic, with no zero-point energy unless they say so. PET-MAD ran with D3 dispersion. The slab is W24Si60, with its lowest 48 atoms held, in a cell of 1.24 nm² by 30 Å, with a dipole correction. Its k-mesh is 2×2 shifted for structures and 3×3 for energies, which are extrapolated from a Gaussian smearing of 0.2 eV. Each energy had a search for lower electronic states. rev-vdW-DF2's also tested for a magnet, and the other methods have spin only where it found one. In a bond or a structure the slab's atoms are marked (s) and the layer's (l), and z is from the slab's highest atom under the layer alone. Atoms count as bonded within 1.22 times the sum of their covalent radii plus 0.1 Å, and hollows of different stacking aren't told apart. Wavenumbers are with the slab held still, so by the reduced mass the stretch of a bond to one of its atoms is too low, by up to about half where that atom is much the lighter. The layer is held still too, so the stretch of a heavy atom's bond to one of its light atoms can be several times too low. The layer's copies are spectators, and whatever the equation names is added to them. Every structure has that same count, which stay whole on the slab but are arranged anew, and its energy is taken against the layer alone, as its own search arranged it, which needn't be the lowest way. What is added can squeeze the spectators into the rest of a small cell, which can cost more than on a wide face at this coverage. Only a metal atom that is added, bare or in a complex, may bond to spectators, and not if one of its ligands is their like. Any other bond to one counts as another species, and so as another step. Whether such a layer would form, or last at a process's temperature, isn't tested here. Each reactant and product is at its lowest found, in a cell of its own with the whole layer. But WOCl4* was sought by landing the free molecule, so a lower form may lie behind a barrier. A path may pass through such a form, and the values still count from the given one.", "the_layer_alone_in_rev-vdW-DF2": {"copies_by_their_bonds": {"C to 1 Si": 6}}, "search": "The learned potential PET-MAD began 18 scans and 40 guesses with the bonds half made, tried tops in 64 further arrangements of the spectators, and refined the lowest. A further search put DFT's top on the clean face among the spectators. DFT tried only the lowest few paths, and a lower one may exist. Moves between sites, of the spectators too, are taken to be faster than the step.", "known_errors": ["Against 15 barriers of small molecules on Ru, Rh, Ir and NiAl, derived from measurements (three are those of functionals that match molecular beams, one of them RPBE), the mean absolute error was 0.41 eV (46% of the mean size) in rev-vdW-DF2, 0.50 (55%) in r²SCAN+rVV10, 0.35 (39%) in optB88-vdW and 0.16 (18%) in RPBE. On average rev-vdW-DF2 put the 7 from the gas 0.56 eV (77%) too low, the 5 splittings on the surface 0.29 eV (31%) too low and the 3 recombinations 0.28 eV (22%) too high. In rev-vdW-DF2, 29 differences between them of over 0.2 eV (0.87 on average) were 58% off, and 86% had the right sign. So rev-vdW-DF2 missed our pass mark (0.2 eV and 25%, with differences under 50% off and 85% right in sign). RPBE met it. Trends between faces are barely tested. No measured case had a halogen, a precursor or a large ligand, or was on Mo or a silicide.", "In all 26 whole reactions that were checked against tabulated enthalpies (of metal halides, carbonyls and RuO₄), all four methods put the way from the gaseous precursor to the film too far uphill, by a mean 1.6 to 1.9 eV a molecule (47% to 57% of the mean size). Their spread doesn't show this error, and how it's shared among the steps is unknown.", "That check is of clean faces. Among spectators only two values were checked, water's binding among O on Ru and CO's barrier to burning among O on Rh (with 0.44 of a layer, against the measured 0.5), and the mean absolute error was 0.18 eV (20% of the mean size) in rev-vdW-DF2, 0.33 (37%) in r²SCAN+rVV10, 0.18 (21%) in optB88-vdW and 0.27 (30%) in RPBE. These are too few for a pass.", "A lower arrangement may exist. A fragment that is no step's reactant has seldom had such a start.", "Of 161 random states and tops on covered faces, a search twice as long from another seed found one lower by over 0.1 eV for 29 (18%), by 1.12 eV at most, and only a higher one for 25. It found one for 1 of the 2 that had none.", "In 14 random cases with no spin in the narrower cells, VASP's r²SCAN+rVV10 gave the saddles' heights over their two ends within 0.008 eV of this program's on average (1.0% of their mean size), and 0.04 eV at worst."], "outcome": "The top is a saddle that was converged on DFT's forces, with a negative curvature along its mode. DFT relaxations from its two sides gave the structures before and after it. Those could stop at 0.05 eV/Å, so either may be a shelf and no true minimum. It's the highest point of a path of several stages, not all of which DFT followed. The reactants are still whole on both sides of this saddle, so it only changes how they're bound. A further search went on from there towards the products, and its top lies 0.68 eV lower in rev-vdW-DF2, though that is no converged saddle.", "top_above_the_reactants_eV": {"covered": {"rev-vdW-DF2": 1.52, "r²SCAN+rVV10": 1.27, "optB88-vdW": 1.5, "RPBE": 2.84, "range": "1.57 eV, 88% of their mean size (0.25 eV without RPBE)"}, "clean": {"rev-vdW-DF2": 0.36, "r²SCAN+rVV10": 0.26, "optB88-vdW": 0.34, "RPBE": 0.36}}, "top_above_the_free_molecule_eV": {"covered": {"rev-vdW-DF2": 0.75, "r²SCAN+rVV10": 0.41, "optB88-vdW": 0.52, "RPBE": 2.8, "range": "2.39 eV, 213% of their mean size (0.34 eV without RPBE)", "signs": "agree"}, "clean": {"rev-vdW-DF2": -1.96, "r²SCAN+rVV10": -2.3, "optB88-vdW": -2.07, "RPBE": -0.47}}, "rise_of_the_top_from_the_clean_face_eV": {"rev-vdW-DF2": 2.71, "r²SCAN+rVV10": 2.71, "optB88-vdW": 2.58, "RPBE": 3.27, "range": "0.69 eV, 24% of their mean size (0.13 eV without RPBE)", "signs": "agree"}, "rates": {"about": "By transition-state theory, at kT/h over the highest in free energy of the top and the two sides, with no tunnelling, diffusion or count of equivalent paths. Where two fragments meet, a constant is per site, and is to be multiplied by both coverages. The adsorbate's atoms vibrate harmonically on a rigid slab, with imaginary modes and those under 50 cm⁻¹ raised to that, which understates the entropy of what is loosely bound. They leave out the layer's own vibrations and the entropy of its arrangements. The products apart have no energy here, so no rise to them is counted.", "°C": [200, 300, 400], "forward": {"rev-vdW-DF2_zero_point_change_to_the_top_eV": -0.02, "rev-vdW-DF2_prefactor_over_the_top_at_300_°C_per_s": "5.1e+11", "log10_rate_constant_per_s": {"rev-vdW-DF2": [-4.3, -1.5, 0.4], "r²SCAN+rVV10": [-1.7, 0.7, 2.3], "optB88-vdW": [-4.1, -1.3, 0.6], "RPBE": [-18.3, -13.1, -9.4], "range": [16.6, 13.8, 11.7], "range_without_RPBE": [2.6, 2.2, 1.9]}}, "from_the_gas": {"about": "Of an ideal gas that is trapped at every collision, and then either leaves or takes this step, on 15 sites a nm². It assumes a free way to where the path begins, which may be a ready hole in the layer, so the real chance may be orders of magnitude lower.", "collisions_per_site_and_s_at_10_Pa": [4400.0, 4000.0, 3700.0], "log10_chance_per_collision_if_the_way_in_is_free": {"rev-vdW-DF2": [-13.2, -11.7, -10.5], "r²SCAN+rVV10": [-9.6, -8.7, -8.0], "optB88-vdW": [-10.7, -9.6, -8.8], "RPBE": [-35.0, -29.7, -25.8], "range": [25.4, 21.0, 17.8], "range_without_RPBE": [3.6, 3.0, 2.5]}}}, "in_rev-vdW-DF2": {"apart": {"WOCl4*": "it lies clear of the slab", "Cl*": "Cl to 1 Si"}, "along_the_path": {"before": {"eV_against_the_top_on_the_structures_mesh": -0.03, "parting_W1–Cl2_Å": 2.48, "bonded": "Cl to 1 W; O to 1 Si"}, "top": {"eV_against_the_top_on_the_structures_mesh": 0.0, "parting_W1–Cl2_Å": 2.49, "bonded": "Cl to 1 W; O to 1 Si"}, "after": {"eV_against_the_top_on_the_structures_mesh": -0.64, "parting_W1–Cl2_Å": 2.62, "bonded": "W to 1 Si; Cl to 1 W; O to 1 Si"}}, "at_the_top": {"bonds_to_the_slab_Å": {"Cl2–W(s)": [2.63], "O6–Si(s)": [1.8]}, "own_bonds_Å": {"W1–Cl2": 2.49, "W1–Cl3": 2.3, "W1–Cl4": 2.27, "W1–Cl5": 2.3, "W1–O6": 1.82}, "bader_charge_e": -1.18, "bader_charges_e": {"W1": 2.09, "Cl2": -0.59, "Cl3": -0.51, "Cl4": -0.47, "Cl5": -0.5, "O6": -1.21}, "work_function_eV": {"the_layer_alone": 4.12, "with_it": 4.77}, "moment_of_the_cell_μB": 1.38, "wavenumbers_cm-1": "23i 38 41 55 71 76 92 124 139 152 204 235 256 337 351 364 375 657", "to_the_nearest_spectators_Å": ["Cl2–H(l) 2.49", "Cl5–H(l) 2.81", "Cl4–H(l) 3.13"], "structure_Å": "W1 0.00 0.00 2.82; Cl2 -1.95 0.01 1.28; Cl3 -0.38 2.25 3.13; Cl4 -1.30 -1.33 4.13; Cl5 1.78 0.03 4.29; O6 0.82 -0.91 1.48; W(s) -1.26 0.28 -1.25; Si(s) 1.13 -0.76 -0.29; H(l) -4.19 -1.09 1.43; H(l) 3.74 -0.51 2.35; H(l) -2.86 -3.41 2.39"}}, "notes": ["WOCl4* is bound differently on the clean face (W to 1 Si and 1 W; Cl to 1 Si; O to 1 Si), so the two faces' values are of unlike states.", "On the clean face, the saddle's mode hardly changes the reacting W–Cl distance, so it's mainly another motion, such as a turn, a slide or an approach to the slab.", "The two faces' tops are bound in unlike ways, so their difference includes a change of path."], "doubts": ["Some of these results are doubtful; see the notes after them."], "notes_on_the_results": {"doubts": ["WOCl4* has no bond to the surface, but a Bader charge of -0.45 e in rev-vdW-DF2. The energy of such a transfer of charge depends on the cell's area, and these functionals tend to overstate it.", "In rev-vdW-DF2 1 of 5 starts of WOCl4* on the clean face didn't stay as they were. The lowest of those became WOCl2* + 2 Cl*, 1.57 eV below the given state, which may be short-lived.", "The top, with the layer, moves an atom of the slab by about 1.14 Å, so it doesn't simply lie on the face as that was cut."]}, "run_times": ["a search for a fragment's layers with the learned potential PET-MAD (156 atoms): 7,983 s on 16 vCPUs (AMD EPYC).", "anneals by molecular dynamics, and relaxations with a learned potential, and not DFT (108 atoms): 103 s on one shared H100.", "relaxations with a learned potential, and not DFT (108 atoms): 1 s on one shared H100.", "rev-vdW-DF2 relaxation of a slab in our DFT code, 2 runs (108 atoms): 119 to 646 s each on 16 vCPUs (AMD EPYC, Intel Xeon).", "rev-vdW-DF2 single point on a slab in our DFT code, with a search for lower electronic states, 3 runs (108 atoms): 25 to 310 s each on 16 vCPUs (AMD EPYC).", "a search for a fragment's poses with the learned potential PET-MAD (90 atoms): 871 s on 16 vCPUs (AMD EPYC).", "a search for a step's saddles with the learned potential PET-MAD, 4 runs (90 to 114 atoms): 591 to 2,812 s each on 16 vCPUs (AMD EPYC, Intel Xeon).", "a search for a fragment's poses among spectators with the learned potential PET-MAD (114 atoms): 421 s on 16 vCPUs (AMD EPYC).", "rev-vdW-DF2 search for a saddle and its ends in our DFT code, with the learned potential PET-MAD choosing the steps, 3 runs (114 atoms): 857 to 1,834 s each on 16 vCPUs (AMD EPYC, Intel Xeon).", "r²SCAN+rVV10 single point on a slab in our DFT code, with a search for lower electronic states (108 atoms): 475 s on 16 vCPUs (Intel Xeon).", "optB88-vdW single point on a slab in our DFT code, with a search for lower electronic states (108 atoms): 44 s on 16 vCPUs (AMD EPYC).", "RPBE single point on a slab in our DFT code, with a search for lower electronic states (108 atoms): 70 s on 16 vCPUs (Intel Xeon).", "rev-vdW-DF2 single point on a slab in our DFT code, with a search for lower electronic states (114 atoms): 335 s on 32 vCPUs (AMD EPYC).", "r²SCAN+rVV10 single point on a slab in our DFT code, with a search for lower electronic states (114 atoms): 395 s on 32 vCPUs (AMD EPYC).", "optB88-vdW single point on a slab in our DFT code, with a search for lower electronic states (114 atoms): 172 s on 32 vCPUs (AMD EPYC).", "RPBE single point on a slab in our DFT code, with a search for lower electronic states (114 atoms): 442 s on 32 vCPUs (Intel Xeon).", "rev-vdW-DF2 force constants of an adsorbate by finite differences in our DFT code (114 atoms): 2,625 s on 16 vCPUs (Intel Xeon)."]}